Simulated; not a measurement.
{"formula": "Cr5CoIr6", "space_group": "Immm", "property": "relaxed structure and formation energy", "method": {"name": "r²SCAN", "program": "dft", "known_error": "On magnetic metals in our tests, it missed measured formation enthalpies by 0.08 eV per atom and volumes by 2% on average. Its competing phases and elements may have used any of our builds. Put on one zero, their energies agreed within 0.13 meV per atom in nine of ten, but about one magnetic run in fifty ended in another state."}, "notes": ["A learned potential took the relaxation's first steps, and DFT finished it. No distortion of lower symmetry was looked for, except any that an order of spins or orbitals brings, so the crystal may be unstable against one.", "The values with spin–orbit coupling rest on a further run, with no atom moved and the spins started along c. All the others leave it out.", "The hull is built from a list of measured and predicted phases of these elements, in the same method. Most of those were relaxed by a learned potential and then loosely by DFT, which in a few left the potential's cell as it was.", "In our tests the cohesive energies of 22 transition metals missed by 0.4 eV per atom on average, and a compound carries its elements' errors in proportion.", "The states at the Fermi level are averaged over about 0.1 eV.", "A label such as Cr1 counts that element's sites, in the structure's order.", "The formation energy is relative to antiferromagnetic bcc Cr, ferromagnetic fcc Co (lower in r²SCAN than its usual form) and fcc Ir.", "Our list of phases has no other structure of this formula, so none was compared.", "r²SCAN puts the magnetic metals Cr, Fe and Co too low in energy beside many of their compounds, so one that has been made can seem unstable, most of all where that element is among its competing phases. In our tests, the formation energies of CoSb, Co₂P, Zr₂Co, HfCo₂, FeGe, FeSi and Cr₃Si lay about 0.1 to 0.2 eV per atom above measured ones, but those of Pt's alloys with Cr or Fe (CrPt₃, FePt, FePt₃ and Fe₃Pt) lay about as far below.", "r²SCAN can give a metal moments that are too large, or that the real one lacks, and can choose the wrong order.", "r²SCAN's large moments on Cr made several metals' volumes over 5% too large in our tests."], "values": {"formation_energy_eV_per_atom": -0.217, "energy_above_hull_meV_per_atom": 12, "cohesive_energy_eV_per_atom": 5.63, "band_gap_eV": 0.0, "states_at_fermi_level_per_eV_per_atom": 0.77, "unenhanced_sommerfeld_coefficient_mJ_per_K2_per_mol_of_atoms": 1.81, "density_g_per_cm3": 15.2, "volume_Å3_per_atom": 13.4, "magnetic_order": "antiferromagnetic", "kind_of_order_is_decided_in_this_method": true, "net_moment_μB_per_formula_unit": 0.0, "formation_energy_with_spin_orbit_eV_per_atom": -0.22, "band_gap_with_spin_orbit_eV": 0.0, "states_at_fermi_level_with_spin_orbit_per_eV_per_atom": 0.79, "dimensions_of_bonding": 3, "is_polar": false, "nearest_neighbours_Å": {"Co–Ir": 2.61, "Cr–Ir": 2.62}, "neighbours": {"Cr1": "8 Ir (4 at 2.66 and 4 at 2.69 Å) and 4 Cr at 2.67 Å [cuboctahedron]", "Cr2": "8 Ir (6 at 2.62 and 2 at 2.67 Å), 2 Cr at 2.72 Å and 2 Co at 2.72 Å [cuboctahedron]", "Cr3": "8 Ir (2 at 2.66 and 6 at 2.67 Å) and 4 Cr (2 at 2.67 and 2 at 2.72 Å) [cuboctahedron]", "Co": "8 Ir at 2.61 Å and 4 Cr at 2.72 Å [cuboctahedron]", "Ir1": "2 Co at 2.61 Å, 6 Cr (2 at 2.62, 2 at 2.66 and 2 at 2.69 Å) and 4 Ir at 2.69 Å [cuboctahedron]", "Ir2": "1 Co at 2.61 Å, 7 Cr (2 at 2.62, 1 at 2.66 and 4 at 2.67 Å) and 4 Ir (2 at 2.69 and 2 at 2.73 Å) [cuboctahedron]"}, "shortest_distances_of_other_pairs_Å": {"Co–Co": 3.82}, "lowest_mixture_of_other_formulas": [{"formula": "CrIr", "space_group": "Pmma", "share_of_atoms": 0.75, "formation_energy_eV_per_atom": -0.249, "structure_is_by_analogy": true}, {"formula": "CrIr3", "space_group": "Pm-3m", "share_of_atoms": 0.167, "formation_energy_eV_per_atom": -0.249, "structure_is_from": "the Materials Project"}, {"formula": "Co", "share_of_atoms": 0.083}], "energy_above_that_mixture_meV_per_atom": 12}, "structure": {"cell": {"a": 3.822, "b": 7.34, "c": 11.468}, "sites": [["Cr", "2a", 0, 0, 0], ["Cr", "4i", 0, 0, 0.3311], ["Cr", "4j", 0.5, 0, 0.1625], ["Co", "2d", 0.5, 0, 0.5], ["Ir", "4h", 0, 0.2414, 0.5], ["Ir", "8l", 0, 0.2549, 0.1651]], "relaxed_in": "r²SCAN", "before_relaxation": {"source": "a calculated one from the Alexandria database", "space_group": "Immm", "cell": {"a": 3.792, "b": 7.364, "c": 11.359}, "sites": [["Cr", "2a", 0, 0, 0], ["Cr", "4i", 0, 0, 0.3314], ["Cr", "4j", 0.5, 0, 0.1635], ["Co", "2d", 0.5, 0, 0.5], ["Ir", "4h", 0, 0.2474, 0.5], ["Ir", "8l", 0, 0.2524, 0.1664]]}}, "run_times": {"relaxation_and_ground_state": ["The learned potential PET-OMat, first guess at the structure, which DFT may not use (12 atoms): 7 s on 4 vCPUs (AMD EPYC).", "r²SCAN single point (12 atoms, 72 k-points, spin-polarised): 7.6 min on 4 vCPUs (Intel Xeon).", "r²SCAN relaxation, 5 runs (spin-polarised): from 16 s (12 atoms, 288 k-points, 7 steps) to 34 s (24 atoms, 270 k-points, 4 steps) on 16 vCPUs (AMD EPYC), summing to 1.9 min.", "r²SCAN single point (12 atoms, 300 k-points, light settings): 25 s on 4 vCPUs (Intel Xeon).", "r²SCAN single point, 43 runs (spin-polarised): from 6 s (12 atoms, 300 k-points, light settings) to 52 s (24 atoms, 180 k-points, light settings) on 16 vCPUs (AMD EPYC), summing to 13 min.", "r²SCAN single point with band energies (24 atoms, 270 k-points, bands at 150 k-points, spin-polarised): 59 s on 16 vCPUs (AMD EPYC).", "r²SCAN single point with density of states (24 atoms, 72 k-points, 576-point k-mesh for the density of states, spin-polarised): 35 s on 16 vCPUs (AMD EPYC).", "r²SCAN+SOC single point with density of states (24 atoms, 72 k-points, 576-point k-mesh for the density of states): 2.7 min on 16 vCPUs (AMD EPYC).", "Together these used 5.8 vCPU-hours."]}}